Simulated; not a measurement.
{"formula": "CaAl3(BO3)4", "space_group": "R32", "property": "effective masses", "method": {"name": "r²SCAN without spin–orbit coupling or phonons, as the bare bands' conductivity masses, averaged over each edge's carriers at 300 K", "program": "The DFT code and BoltzTraP2 26.3.1", "known_error": "Our tests don't cover masses that fail their checks, or that are from a gap under 0.1 eV."}, "notes": ["Carrier masses, by BoltzTraP2 on the DFT code's bands in r²SCAN without spin–orbit coupling, whose gap is 0.07 eV. They are averaged over the carriers in all of a band edge's valleys at 300 K, with one relaxation time. Below, k is in the reciprocal axes of the conventional cell. The figures in these notes are only a guide, and aren't given as values.", "The remaining notes are on the crystal's structure and ground state.", "By the formula's charges, its anions' p bands have holes, which r²SCAN tends to spread too far. A real crystal would probably trap those, on single anions or between two, and so have a wider gap.", "r²SCAN can choose the wrong magnetic order, or give one to a crystal that really has none."], "caution": "Some of these results are doubtful; see the notes after them.", "values": {"electron_mass_mₑ": null, "hole_mass_mₑ": null}, "structure": {"cell": {"a": 9.276, "c": 7.329}, "sites": [["Ca", "3a", 0, 0, 0], ["Al", "9d", 0.5577, 0, 0], ["B", "3b", 0, 0, 0.5], ["B", "9e", 0.4409, 0, 0.5], ["O", "9e", 0.5902, 0, 0.5], ["O", "9e", 0.8518, 0, 0.5], ["O", "18f", 0.0355, 0.2218, 0.1925]], "relaxed_in": "r²SCAN", "starting_structure": "a calculated one from the Alexandria database"}, "ground_state": {"method": "r²SCAN", "program": "dft", "energy_above_hull_meV_per_atom": 44, "magnetic_order": "ferromagnetic", "kind_of_order_is_decided_in_this_method": false}, "notes_on_the_results": {"notes": ["Electrons, whose edge lies at a point near k = (0, 0, 0.8): 3.78 mₑ in the ab plane and 42.8 along c, with a harmonic mean of 5.43. Their density-of-states mass, that of one band with both spins which would hold as many carriers as all their valleys do, is 4.87 mₑ. At the edge's own wavevector, the next band of its spin lies 6.97 eV higher. Among the states within 0.1 eV of the edge, that vertical distance falls to about 6.93 eV. The other spin's edge lies about 6.93 eV higher.", "Holes, whose edge lies at a point near k = (0, 0, 0.2): 2.84 mₑ in the ab plane and 7.40 along c, with a harmonic mean of 3.58. Their density-of-states mass, that of one band with both spins which would hold as many carriers as all their valleys do, is 4.07 mₑ. At the edge's own wavevector, the next band of its spin lies 0.05 eV lower. Among the states within 0.1 eV of the edge, that vertical distance falls to zero. The other spin's edge lies about 0.16 eV lower.", "With a gap under 0.1 eV the masses are unsure, since a slight error in the levels could close it, or change a light mass greatly.", "The remaining notes are on the crystal's structure and ground state.", "The magnetic order is undecided, since no order with opposed spins was tried."]}, "run_times": {"this_property": ["r²SCAN single point with band energies, 6 runs (20 atoms, 540 k-points, spin-polarised): from 25 s (bands at 2 k-points) to 70 s (bands at 320 k-points) on 16 vCPUs (AMD EPYC), summing to 4.6 min.", "BoltzTraP2, band interpolation and Boltzmann transport (20 atoms, 10 bands, 337 irreducible k-points): 7 s on 4 vCPUs (AMD EPYC).", "Together these used 74 vCPU-minutes."]}}